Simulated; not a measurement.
{"what": "Decomposition of Zn(C2H5)Br in the gas", "formula": "ZnC2H5Br", "about": "The first step by which one uncharged molecule falls into two, in the gas, which competes with atomic layer deposition. Routes of several steps, chains of radicals, reactions between molecules and those on surfaces weren't searched, and any of them can be far faster. The molecule is a precursor, a co-reactant or a possible by-product of a cycle that deposits a conductor, and may never have been made. Formulas show which atoms are joined, and no multiple bonds.", "method": {"program": "The DFT code, in Gaussian basis sets, with all electrons and scalar relativity (X2C), but for the values that are marked as in plane waves.", "search": "The learned potential OrbMol-v2 searched each species' shapes, conformers and spins. It also ranked the breaking of every bond outside a ring, and the usual eliminations, in which an atom or group moves through a ring of up to six to another that then leaves. It sought the saddles of up to six with low products. DFT followed the loss of each ligand from a metal, and what the potential found likeliest of the rest. Retro-ene steps, those that break two bonds of a ring, and most within one alkyl group weren't searched.", "structures": "The lowest few forms of each low spin, and the saddles, were relaxed in PBE0-D3(BJ), which also gave the harmonic vibrations. That used x2c-TZVPPall on C and H, and the energies' basis on other atoms.", "energies": "Single points on those structures, each with a search for lower electronic states, in x2c-TZVPPall (quadruple zeta from K on) with added diffuse functions, and with no counterpoise correction. Open shells are unrestricted, and so is a singlet where that lowers it. Each species has the spin that is lowest in ωB97M-V, which is the main method, and a saddle has the molecule's. ωB97M(2) is a double hybrid, which can fail badly for a partly filled d shell.", "CCSD(T)": "On restricted Hartree–Fock orbitals, in x2c-TZVPPall, plus MP2's change on going to x2c-QZVPPall with added diffuse functions. Hf to Hg instead have cc-pwCVTZ-PP and cc-pwCVQZ-PP, with core potentials. The valence is correlated, with any shells just under it. It isn't extrapolated to a complete basis.", "plane_waves": "Four functionals that are used on metals' surfaces are shown for comparison, and enter no rate. They are PAW single points on the same structures and spins, with 10 Å or more between periodic images, and cutoffs centred on 510 or 570 eV. RPBE has no dispersion, and optB88-vdW is close kin to rev-vdW-DF2, so their agreement shows little.", "thermal_terms": "An ideal gas of rigid rotors with unscaled harmonic vibrations, in one conformer. The entropy of modes under about 100 cm⁻¹ is damped by Grimme's formula. All the methods share these terms, and the spin–orbit shift.", "charges_and_bond_orders": "Intrinsic charges come from the DFT code's own form of intrinsic atomic orbitals, and bond orders are Wiberg–Mayer indices in similar orbitals.", "rates": "A channel with a saddle has transition-state theory's rate, with no tunnelling. One without is a rough ceiling, as no path was calculated: the equilibrium constant, times the rate at which its products would rejoin at every collision of hard spheres 5 Å across. That ceiling and kT/h cap every channel. A barrier to rejoining, a change of spin or the need to line up can make the real rate lower by powers of ten. Each is then slowed to 100 Pa of N2 by Lindemann and Hinshelwood's formula, with strong collisions and harmonic states. They're forward rates alone, and an error of 10 kJ/mol changes one 8-fold at 300 °C. The shared entropies' error can be tenfold too, and isn't in the spread."}, "check_against_measurements": "A check on 9 measured activation energies (of β-hydride elimination from alkyls of B, Al and Ga, and of the decay of SiH4, Si2H6 and GeH4) missed its marks, as only 5 gave a saddle in PBE0. With ωB97M-V added for such saddles, 9 of the same cases give one, and ωB97M-V is off by a mean of 10 kJ/mol (6.3%), and most on Si2H6, whose saddle lies under its products. Its changes between like molecules are 83% off, and too few are clear for a verdict. On 36 measured main-group bond enthalpies (nearly all to H, halogens or alkyls, and none of them to Ga or In), ωB97M-V is off by a mean of 10 kJ/mol (3.1%), and passes the marks that were set beforehand. Those had too few cases like this molecule's fastest channel to check it. Against 5 measured rates of silanes' and aluminium alkyls' eliminations at high pressure, the rates were off by a mean factor of 18.1 in ωB97M-V, 19.8 in PBE0-D3(BJ) and 86.0 in r²SCAN-D4. As free-energy barriers, in ωB97M-V, 8 differences between them of over 0.2 eV (0.68 on average) were 29% off, and 100% had the right sign. So ωB97M-V missed our pass mark (tenfold, with differences under 50% off and 85% right in sign). No transition metal's rate was checked, nor the slowing at low pressure.", "searched": {"starts_of_the_molecule": 28, "channels_ranked_by_the_learned_potential": 9, "saddles_sought": 3, "saddles_that_it_found": 2}, "channels": [{"reaction": "Zn(C2H5)Br → ZnHBr + C2H4", "how": "H moves from C to Zn through a ring of 4 atoms, and the bond between that Zn and C breaks", "products_less_the_molecule": {"enthalpy_at_298_K_kJ_per_mol": {"ωB97M-V": 104.3, "PBE0-D3(BJ)": 121.0, "r²SCAN-D4": 113.0, "ωB97M(2)": 110.0, "CCSD(T)": 114.0}, "agreement": "They agree on its sign, and span 17 kJ/mol, or 16% of ωB97M-V's.", "the_same_in_plane_waves": {"rev-vdW-DF2": 103.1, "r²SCAN+rVV10": 115.4, "optB88-vdW": 100.9, "RPBE": 90.8}, "PBE0-D3(BJ)_entropy_at_298_K_and_1_bar_J_per_mol_K": 134}, "saddle": {"notes": "It's the lowest of 16 tries with the learned potential, refined in PBE0-D3(BJ). It was followed downhill to both sides in PBE0-D3(BJ).", "over_the_molecule": {"enthalpy_at_298_K_kJ_per_mol": {"ωB97M-V": 212.9, "PBE0-D3(BJ)": 210.8, "r²SCAN-D4": 200.1, "ωB97M(2)": 215.7, "CCSD(T)": 212.1}, "agreement": "They agree on its sign, and span 16 kJ/mol, or 7% of ωB97M-V's.", "the_same_in_plane_waves": {"rev-vdW-DF2": 204.3, "r²SCAN+rVV10": 199.0, "optB88-vdW": 206.9, "RPBE": 210.1}, "PBE0-D3(BJ)_entropy_at_298_K_and_1_bar_J_per_mol_K": -9}, "in_PBE0-D3(BJ)": {"imaginary_wavenumber_cm⁻¹": 842, "breaking": [{"bond": "C–H", "length_Å": 1.679, "PBE0_order": 0.44}, {"bond": "Zn–C", "length_Å": 2.066, "PBE0_order": 0.2}], "forming": [{"bond": "Zn–H", "length_Å": 1.663, "PBE0_order": 0.15}], "atoms_Å": "Zn 0.000 0.000 0.000; Br -1.072 -0.685 1.832; C 0.654 1.751 -0.881; H -0.197 2.366 -1.143; H 1.415 2.208 -0.263; C 1.022 0.686 -1.747; H 0.470 0.520 -2.665; H 2.055 0.364 -1.800; H 0.613 -0.872 -1.276"}}, "forward_rate_at_300_°C": {"log10_per_s_in_100_Pa_of_N2": {"ωB97M-V": -6.7, "PBE0-D3(BJ)": -6.5, "r²SCAN-D4": -5.6, "ωB97M(2)": -7.0, "CCSD(T)": -6.7}, "in_ωB97M-V": {"at_high_pressure": {"log10_per_s": -6.7, "Arrhenius_energy_kJ_per_mol": 219, "log10_of_the_prefactor_per_s": 13.2}, "log10_of_the_share_of_10_Pa_of_this_reactant_that_this_step_alone_would_split_at_equilibrium": 0.0}}}, {"reaction": "Zn(C2H5)Br → ZnBr + C2H5", "how": "a ligand leaves the metal", "products_less_the_molecule": {"enthalpy_at_298_K_kJ_per_mol": {"ωB97M-V": 283.2, "PBE0-D3(BJ)": 269.5, "r²SCAN-D4": 261.4, "ωB97M(2)": 290.2, "CCSD(T)": 301.5}, "agreement": "They agree on its sign, and span 40 kJ/mol, or 14% of ωB97M-V's.", "the_same_in_plane_waves": {"rev-vdW-DF2": 268.9, "r²SCAN+rVV10": 263.1, "optB88-vdW": 264.8, "RPBE": 245.3}, "PBE0-D3(BJ)_entropy_at_298_K_and_1_bar_J_per_mol_K": 170}, "ceiling_on_the_forward_rate_at_300_°C": {"log10_per_s_in_100_Pa_of_N2": {"ωB97M-V": -7.9, "PBE0-D3(BJ)": -6.9, "r²SCAN-D4": -6.3, "ωB97M(2)": -8.4, "CCSD(T)": -9.2}, "in_ωB97M-V": {"at_high_pressure": {"log10_per_s": -6.9, "Arrhenius_energy_kJ_per_mol": 283, "log10_of_the_prefactor_per_s": 18.8}, "log10_of_the_share_of_10_Pa_of_this_reactant_that_this_step_alone_would_split_at_equilibrium": -6.4}}}, {"reaction": "Zn(C2H5)Br → Zn(C2H5) + Br", "how": "a ligand leaves the metal", "products_less_the_molecule": {"enthalpy_at_298_K_kJ_per_mol": {"ωB97M-V": 390.2, "PBE0-D3(BJ)": 391.1, "r²SCAN-D4": 394.7, "ωB97M(2)": 402.3, "CCSD(T)": 406.1}, "agreement": "They agree on its sign, and span 16 kJ/mol, or 4% of ωB97M-V's.", "the_same_in_plane_waves": {"rev-vdW-DF2": 378.2, "r²SCAN+rVV10": 397.2, "optB88-vdW": 374.2, "RPBE": 359.2}, "spin–orbit_shift_within_those_kJ_per_mol (only degenerate radicals' and atoms' first-order lowering)": -15.4, "PBE0-D3(BJ)_entropy_at_298_K_and_1_bar_J_per_mol_K": 133}, "ceiling_on_the_forward_rate_at_300_°C": {"log10_per_s_in_100_Pa_of_N2": {"ωB97M-V": -18.7, "PBE0-D3(BJ)": -18.8, "r²SCAN-D4": -19.1, "ωB97M(2)": -19.8, "CCSD(T)": -20.2}, "in_ωB97M-V": {"at_high_pressure": {"log10_per_s": -18.7, "Arrhenius_energy_kJ_per_mol": 391, "log10_of_the_prefactor_per_s": 16.9}, "log10_of_the_share_of_10_Pa_of_this_reactant_that_this_step_alone_would_split_at_equilibrium": -12.2}}}], "these_channels_together": {"conditions": "10 Pa of the vapour in 100 Pa of N2. In ωB97M-V at 300 °C the fastest is Zn(C2H5)Br → ZnHBr + C2H4, which has the rate of its saddle. It's for single molecules, with no oligomer counted.", "fastest_of_them_at_300_°C": "the same in every method", "log10_of_the_forward_rate_per_s": {"100 °C": {"ωB97M-V": -17.4, "PBE0-D3(BJ)": -17.1, "r²SCAN-D4": -15.6, "ωB97M(2)": -17.8, "CCSD(T)": -17.3}, "200 °C": {"ωB97M-V": -10.9, "PBE0-D3(BJ)": -10.7, "r²SCAN-D4": -9.5, "ωB97M(2)": -11.2, "CCSD(T)": -10.8}, "300 °C": {"ωB97M-V": -6.7, "PBE0-D3(BJ)": -6.4, "r²SCAN-D4": -5.5, "ωB97M(2)": -7.0, "CCSD(T)": -6.7}, "400 °C": {"ωB97M-V": -3.7, "PBE0-D3(BJ)": -3.3, "r²SCAN-D4": -2.6, "ωB97M(2)": -3.9, "CCSD(T)": -3.7}}, "spread_across_methods_in_powers_of_ten": {"100 °C": 2.2, "200 °C": 1.7, "300 °C": 1.5, "400 °C": 1.3}, "°C_at_which_the_forward_rate_reaches_0.01_per_s": {"ωB97M-V": 470, "PBE0-D3(BJ)": 455, "r²SCAN-D4": 425, "ωB97M(2)": 480, "CCSD(T)": 475}, "°C_at_which_Zn(C2H5)Br → ZnHBr + C2H4_alone_would_split_1%_of_10_Pa_of_its_reactant_at_equilibrium": {"ωB97M-V": 90, "PBE0-D3(BJ)": 145, "r²SCAN-D4": 120, "ωB97M(2)": 110, "CCSD(T)": 120}}, "species": [{"species": "Zn(C2H5)Br", "spin_in_ωB97M-V": "singlet", "in_PBE0-D3(BJ)": {"ligands": [{"ligand": "Br", "count": 1, "distances_Å": {"Zn–Br": [2.229]}, "summed_bond_order": 0.45, "intrinsic_charge_e": -0.69}, {"ligand": "C2H5", "count": 1, "distances_Å": {"Zn–C": [1.929]}, "summed_bond_order": 0.64, "intrinsic_charge_e": -0.48}], "centre's_charge_e": {"intrinsic": 1.18, "Bader": 0.86}, "dipole_moment_D": 2.59, "highest_filled_level_eV": -7.86, "orbital_gap_eV": 7.09, "zero_point_energy_kJ_per_mol": 172.3, "entropy_at_298_K_J_per_mol_K": 341, "atoms_Å": "Zn 0.000 0.000 0.000; Br -1.232 -1.128 1.476; C 1.067 0.966 -1.285; H 0.453 1.792 -1.655; H 1.896 1.424 -0.738; C 1.588 0.122 -2.444; H 0.777 -0.322 -3.025; H 2.185 0.725 -3.134; H 2.224 -0.697 -2.101"}}, {"species": "ZnBr", "spin_in_ωB97M-V": "doublet", "in_PBE0-D3(BJ)": {"ligands": [{"ligand": "Br", "count": 1, "distances_Å": {"Zn–Br": [2.285]}, "summed_bond_order": 0.55, "intrinsic_charge_e": -0.72}], "centre's_charge_e": {"intrinsic": 0.72, "Bader": 0.52}, "atoms_Å": "Zn 0.000 0.000 0.000; Br -1.042 -1.327 1.540"}}, {"species": "C2H5", "spin_in_ωB97M-V": "doublet", "in_PBE0-D3(BJ)": {"bond_lengths_Å": {"C–H": [1.08, 1.09, 1.1], "C–C": [1.48]}, "atoms_Å": "C 0.000 0.000 0.000; H -0.534 0.409 0.847; H -0.582 -0.301 -0.861; C 1.445 -0.302 0.085; H 1.968 0.394 0.744; H 1.925 -0.270 -0.895; H 1.629 -1.309 0.488"}}, {"species": "Zn(C2H5)", "spin_in_ωB97M-V": "doublet", "in_PBE0-D3(BJ)": {"ligands": [{"ligand": "C2H5", "count": 1, "distances_Å": {"Zn–C": [2.042]}, "summed_bond_order": 0.61, "intrinsic_charge_e": -0.51}], "centre's_charge_e": {"intrinsic": 0.52, "Bader": 0.28}, "atoms_Å": "Zn 0.000 0.000 0.000; C -0.171 -2.029 -0.160; H -1.070 -2.187 -0.761; H -0.374 -2.373 0.857; C 1.054 -2.689 -0.763; H 1.260 -2.327 -1.773; H 0.928 -3.775 -0.834; H 1.951 -2.511 -0.166"}}, {"species": "Br", "spin_in_ωB97M-V": "doublet"}, {"species": "ZnHBr", "spin_in_ωB97M-V": "singlet", "in_PBE0-D3(BJ)": {"ligands": [{"ligand": "Br", "count": 1, "distances_Å": {"Zn–Br": [2.218]}, "summed_bond_order": 0.44, "intrinsic_charge_e": -0.69}, {"ligand": "H", "count": 1, "distances_Å": {"Zn–H": [1.507]}, "summed_bond_order": 0.64, "intrinsic_charge_e": -0.44}], "centre's_charge_e": {"intrinsic": 1.13, "Bader": 0.83}, "atoms_Å": "Zn 0.000 0.000 0.000; Br 1.631 0.888 1.214; H -1.108 -0.603 -0.825"}}, {"species": "C2H4", "spin_in_ωB97M-V": "singlet", "in_PBE0-D3(BJ)": {"bond_lengths_Å": {"C–H": [1.08], "C–C": [1.32]}, "atoms_Å": "C 0.000 0.000 0.000; H 0.339 -0.491 0.905; H 0.673 0.726 -0.442; C -1.177 -0.274 -0.539; H -1.516 0.216 -1.444; H -1.849 -1.000 -0.097"}}], "relaxed_again_in_plane_waves": {"method": "From the same search, relaxed in rev-vdW-DF2 with the spin held, and with vibrations by finite differences. Its entropy is harmonic, at 1 bar, with softer modes raised to 50 cm⁻¹.", "species": [{"species": "Zn(C2H5)Br", "in_rev-vdW-DF2": {"spin": "singlet", "entropy_at_298_K_J_per_mol_K": 348, "wavenumbers_cm⁻¹_(imaginary_as_negative)": "67 92 225 229 294 541 633 923 944 997 1173 1218 1370 1409 1452 1456 2933 2946 2984 2990 3013"}}]}, "run_times": ["search over shapes, conformers and spins, with the learned potential OrbMol-v2, 6 runs (2 to 9 atoms): 8 to 22 s each on 4 vCPUs (AMD EPYC, Intel Xeon).", "rev-vdW-DF2 relaxations and vibrations in plane waves, in the DFT code (9 atoms): 801 s on 8 vCPUs (AMD EPYC).", "single points in four functionals in plane waves, in the DFT code, 9 runs (1 to 9 atoms): 59 to 257 s each on 8 vCPUs (AMD EPYC).", "PBE0-D3(BJ) relaxations and vibrations, in the DFT code, 7 runs (1 to 9 atoms): 6 to 136 s each on 4 vCPUs (AMD EPYC).", "single points in four functionals, with PBE0's charges and bond orders, in the DFT code, 8 runs (1 to 9 atoms): 5 to 96 s each on 4 vCPUs (AMD EPYC).", "survey of the ways to fall apart, with the learned potential OrbMol-v2 (9 atoms): 24 s on 4 vCPUs (AMD EPYC).", "CCSD(T) in a triple-zeta basis, and MP2 in a quadruple-zeta one, in the DFT code, 2 runs (9 atoms): 30 to 50 s each on 16 vCPUs (AMD EPYC).", "CCSD(T) in a triple-zeta basis, and MP2 in a quadruple-zeta one, in the DFT code, 5 runs (1 to 7 atoms): 4 to 19 s each on 4 vCPUs (AMD EPYC).", "CCSD(T) in a triple-zeta basis, and MP2 in a quadruple-zeta one, in the DFT code (8 atoms): 75 s on 8 vCPUs (AMD EPYC).", "search for a saddle point, with the learned potential OrbMol-v2, 3 runs (9 atoms): 67 to 146 s each on 4 vCPUs (AMD EPYC).", "PBE0-D3(BJ) saddle search and vibrations, in the DFT code (9 atoms): 329 s on 4 vCPUs (AMD EPYC)."]}